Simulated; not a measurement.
{"formula": "Sc2Hf2O7", "space_group": "C2/m", "property": "electronic permittivity and Born charges", "method": {"name": "HSE06 perturbation theory, with the ions held, on the structure from r²SCAN", "program": "dft", "known_error": "In our tests of HSE06 on 19 crystals without moments, the electronic permittivity was typically 2% from the measured one, and at worst 35% too low."}, "notes": ["The indices and the reflectance, at normal incidence, hold well below the gap and above the vibrations, and the polarisability is by Clausius and Mossotti's relation. A single permittivity is a mean over directions, and the single index and the reflectance follow from the mean electronic permittivity. The principal indices are listed lowest first, and the birefringence is their spread.", "Tensors have x along a and y in the plane of a and b, and a Born tensor is that of the atom at its site's listed position, with a row for each direction of the field. An element's sites are numbered in the structure's order.", "The structure's stability wasn't tested in HSE06.", "The values leave out spin–orbit coupling.", "The remaining notes are on the crystal's structure and ground state.", "The gap in r²SCAN is typically 20 to 30% too narrow, by our tests."], "structure": {"cell": {"a": 6.655, "b": 8.94, "c": 5.448, "beta": 100.46}, "sites": [["Sc", "4g", 0, 0.3106, 0], ["Hf", "4i", 0.2584, 0, 0.3964], ["O", "2c", 0, 0, 0.5], ["O", "4i", 0.443, 0, 0.7411], ["O", "8j", 0.2284, 0.1831, 0.1952]], "relaxed_in": "r²SCAN", "starting_structure": "a calculated one from the Alexandria database"}, "values": {"electronic_permittivity": 3.5, "refractive_index": 1.87, "principal_refractive_indices": [1.849, 1.852, 1.911], "birefringence": 0.062, "reflectance_below_the_gap": 0.092, "electronic_polarisability_Å3_per_formula_unit": 17.3, "electronic_permittivity_tensor": [[3.65, 0, -0.02], [0, 3.43, 0], [-0.02, 0, 3.42]], "born_charges_e": [{"site": "Sc", "mean": 3.73, "tensor": [[4.0, 0, 0.11], [0, 3.65, 0], [0.25, 0, 3.53]]}, {"site": "Hf", "mean": 4.51, "tensor": [[5.11, 0, -0.33], [0, 4.12, 0], [-0.49, 0, 4.29]]}, {"site": "O1", "mean": -2.49, "tensor": [[-4.88, 0, 1.18], [0, -1.07, 0], [1.46, 0, -1.53]]}, {"site": "O2", "mean": -2.41, "tensor": [[-2.26, 0, -0.42], [0, -1.96, 0], [-0.36, 0, -3.0]]}, {"site": "O3", "mean": -2.29, "tensor": [[-2.2, 0.42, 0.02], [0.45, -2.63, 1.22], [-0.07, 1.18, -2.03]]}]}, "ground_state": {"method": "r²SCAN", "program": "dft", "energy_above_hull_meV_per_atom": 169, "magnetic_order": "none"}, "run_times": {"this_property": ["HSE06 single point (11 atoms, 16 k-points): 13 s on 16 vCPUs (Intel Xeon).", "HSE06 DFPT permittivity and Born charges with their ground state (11 atoms, 16 k-points, further k-points of its own for the field's response): 75 s on 16 vCPUs (Intel Xeon).", "Together these used 23 vCPU-minutes."]}}